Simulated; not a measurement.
{"formula": "P", "space_group": "P-1", "property": "point defect", "of": {"defect": "interstitial Li"}, "method": {"name": "HSE06 supercell at one k-point, with the atoms held where r²SCAN+rVV10 left them after a search in PBEsol, and corrected for its size", "program": "VASP 6.6.1, with our DFT code for the band gap and the permittivities, and pydefect 0.10.1 for the correction"}, "notes": ["Charges from +1 to −1 were calculated, in a supercell of 84 atoms whose images lie 12.4 Å apart. There, at one mean-value k-point, away from Γ, VASP relaxed eight defect structures with PBEsol, and then, with r²SCAN+rVV10, the best at each charge that the defect held. A relaxation stops, often at its first step in the second functional, once it is predicted to gain under 4 meV more in the first or 8 meV in the second, and that gain is counted. One that runs out of steps may have up to 50 meV left. The size correction (after Kumagai and Oba) uses a static permittivity of 6.2 to 10.4 by axis.", "Only its likeliest places were calculated, so a lower one may have been missed. Only the nearest neighbours are listed, so longer bonds may be left out.", "The remaining notes are on the crystal's structure and ground state.", "The gap in r²SCAN+rVV10 is typically 20 to 30% too narrow, by our tests."], "caution": "Some of these results are doubtful; see the notes after them.", "structure": {"cell": {"a": 7.134, "b": 11.684, "c": 12.376, "alpha": 105.01, "beta": 107.13, "gamma": 96.34}, "sites": [["P", "2i", 0.0042, 0.4296, 0.3366], ["P", "2i", 0.0362, 0.9495, 0.4209], ["P", "2i", 0.0379, 0.1029, 0.3457], ["P", "2i", 0.0369, 0.4732, 0.7955], ["P", "2i", 0.0467, 0.9887, 0.8463], ["P", "2i", 0.0822, 0.4172, 0.0656], ["P", "2i", 0.1193, 0.8342, 0.9082], ["P", "2i", 0.181, 0.2699, 0.1344], ["P", "2i", 0.2305, 0.6585, 0.3328], ["P", "2i", 0.2344, 0.8273, 0.6478], ["P", "2i", 0.2422, 0.7243, 0.7733], ["P", "2i", 0.2506, 0.1858, 0.6565], ["P", "2i", 0.2574, 0.7756, 0.2233], ["P", "2i", 0.2898, 0.3689, 0.3291], ["P", "2i", 0.2981, 0.2406, 0.8481], ["P", "2i", 0.3635, 0.0808, 0.9054], ["P", "2i", 0.3842, 0.6705, 0.089], ["P", "2i", 0.4038, 0.499, 0.129], ["P", "2i", 0.4627, 0.5449, 0.3249], ["P", "2i", 0.4889, 0.9737, 0.7723], ["P", "2i", 0.489, 0.0825, 0.65]], "relaxed_in": "r²SCAN+rVV10", "starting_structure": "a calculated one from the Materials Project"}, "values": {"host_band_gap_eV": 2.34, "stable_charges": [1, 0], "transition_levels": [{"charges": "+1/0", "above_valence_band_eV": null, "below_conduction_band_eV": null}]}, "ground_state": {"method": "r²SCAN+rVV10", "program": "our DFT code", "energy_above_hull_meV_per_atom": 0, "magnetic_order": "none"}, "notes_on_the_results": {"notes": ["VASP then ran HSE06 on three of the defect's structures and on the perfect cell, with the atoms held. Those are the states that were stable in r²SCAN or might become so, and the hybrid hasn't tested any other charge. The valence-band top is the perfect cell's highest level, moved by r²SCAN's step from its k-point to the true top, and the gap of 2.3 eV is HSE06's by our DFT code.", "A carrier is widely spread in the hybrid. In so small a cell its exchange with itself and the size correction then make its level too deep, so that isn't settled.", "As the Fermi level rises through the gap, the defect's charge goes from +1 to 0. (+1/0) isn't settled, and came out 2.20 eV above the valence-band top and 0.14 eV below the conduction-band bottom. No negative state was found to be stable in the gap (though the crossing (0/−1) lies only 0.07 eV inside the conduction band).", "Counting from the valence-band top, the study from r²SCAN+rVV10's energies, in the same gap, has (+1/0) at 2.25 eV.", "At a charge of +1, it has 4 P at 2.60 to 2.96 Å. At a charge of 0, with one unpaired electron and 35% of the atoms' spin on five P, it has 5 P at 2.64 to 3.18 Å.", "At a charge of 0 a carrier has a wide orbital, which in so small a cell gains up to 0.07 eV too much by exchange with itself, so it may be bound that much less."], "on_the_method": {"known_error": "This sort of defect wasn't checked systematically, but donors' levels deeper than 0.1 eV were 0.3 eV from measured ones on average, and anion vacancies' 0.5 eV."}}, "run_times": {"this_property": ["Our DFT code, r²SCAN single point, 2 runs (42 atoms): 10 s (12 k-points) and 19 s (48 k-points) on 16 vCPUs (AMD EPYC).", "Our DFT code, r²SCAN single point with band energies, 4 runs (42 atoms, 12 k-points): from 16 s (bands at 15 k-points) to 51 s (bands at 74 k-points) on 16 vCPUs (AMD EPYC), summing to 2.4 min.", "Our DFT code, HSE06 single point with band energies (42 atoms, 6 k-points, bands at 8 k-points): 7.3 min on 32 vCPUs (AMD EPYC).", "Our DFT code, r²SCAN single point with band energies (42 atoms, 24 k-points, bands at 4 k-points): 14 s on 16 vCPUs (AMD EPYC).", "Our DFT code, r²SCAN DFPT Γ-point phonons, permittivity and Born charges with their ground state (42 atoms, 24 k-points, further k-points of its own for the field's response): 6.0 min on 16 vCPUs (AMD EPYC).", "pydefect, finite-size charge corrections, 10 runs: 2 to 4 s each on 4 vCPUs (AMD EPYC), summing to 31 s.", "Its runs, timed or not, include those on the perfect crystal, and the semilocal search for the defect's structures."]}}